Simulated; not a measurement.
{"formula": "Li3AlN2", "space_group": "Ia-3", "property": "point defect", "of": {"defect": "Li on Al's site"}, "method": {"name": "HSE06 supercell at one k-point, with the atoms held where r²SCAN left them after a search in PBEsol, and corrected for its size", "program": "VASP 6.6.1, with our DFT code for the band gap and the permittivities, and pydefect 0.10.1 for the correction", "known_error": "This sort of defect wasn't checked systematically, but donors' levels deeper than 0.1 eV were 0.3 eV from measured ones on average, and anion vacancies' 0.5 eV; it binds localised holes less deeply than our study in r²SCAN, by up to 2 eV in the widest gaps."}, "notes": ["Each charge's spin was chosen at a k-point that splits degenerate levels, and in PBEsol unless another came close there, so a higher one may be the true one. Only the nearest neighbours are listed, so longer bonds may be left out.", "The remaining notes are on the crystal's structure and ground state.", "The gap in r²SCAN is typically 20 to 30% too narrow, by our tests."], "caution": "Some of these results are doubtful; see the notes after them.", "values": {"host_band_gap_eV": 4.15, "stable_charges": null, "transition_levels": [{"charges": "+3/0", "above_valence_band_eV": null, "below_conduction_band_eV": null}, {"charges": "0/-1", "above_valence_band_eV": 1.0, "below_conduction_band_eV": 3.15}, {"charges": "-1/-2", "above_valence_band_eV": 1.51, "below_conduction_band_eV": 2.64}]}, "structure": {"cell": {"a": 9.425}, "sites": [["Li", "48e", 0.1112, 0.1515, 0.3757], ["Al", "16c", 0.1154, 0.1154, 0.1154], ["N", "8a", 0, 0, 0], ["N", "24d", 0.217, 0, 0.25]], "relaxed_in": "r²SCAN", "starting_structure": "a measured one from the Crystallography Open Database"}, "ground_state": {"method": "r²SCAN", "program": "our DFT code", "energy_above_hull_meV_per_atom": 0, "magnetic_order": "none"}, "notes_on_the_results": {"notes": ["Charges from +4 to −2 were calculated, in a supercell of 96 atoms whose images lie 9.4 Å apart. There, at one mean-value k-point, away from Γ, VASP relaxed 26 defect structures with PBEsol, and then, with r²SCAN, the best at each charge that the defect held. A relaxation stops, often at its first step in the second functional, once it is predicted to gain under 4 meV more in the first or 8 meV in the second, and that gain is counted. One that runs out of steps may have up to 50 meV left. The size correction (after Kumagai and Oba) uses a static permittivity of 9.0.", "VASP then ran HSE06 on eight of the defect's structures and on the perfect cell, with the atoms held. Those are the states that were stable in r²SCAN or might become so, and the hybrid hasn't tested any other charge. The valence-band top is the perfect cell's highest level, moved by r²SCAN's step from its k-point to the true top, and the gap of 4.1 eV is HSE06's by our DFT code.", "The study in r²SCAN has these doubts. The energy at a charge of +3 turns on whether one of its orbitals shifts with a band edge from r²SCAN to HSE06, so neither that nor its levels are settled. The closed shell at a charge of +2 came out unstable beside a stable open one, from whose structure it wasn't started. So a lower form or spin of it may have been missed, and its energy and levels aren't settled. Whether a charge more positive than +2 is stable isn't known, since that turns on an energy that this method can't give. The hybrid ran only on its structures, so a level beside a charge of +2 isn't settled here either.", "As the Fermi level rises through the gap, the defect's charge seems to go from +3 to 0, then −1, then −2. (+3/0) isn't settled, and came out 0.31 eV above the valence-band top and 3.84 eV below the conduction-band bottom. It takes more than one electron at once (negative U), and there the charge +2 lies 0.23 eV higher and +1 lies 0.61 eV higher. (0/−1) lies 1.00 eV above the valence-band top and 3.15 eV below the conduction-band bottom. (−1/−2) lies 1.51 eV above the valence-band top and 2.64 eV below the conduction-band bottom.", "Counting from the valence-band top, the study from r²SCAN's energies, in the same gap, has (+3/0) at 0.25 eV; (0/−1) unsettled at 1.22 eV; (−1/−2) at 1.88 eV. That study's energy at a charge of −1 isn't plain r²SCAN's, whose self-interaction tends to spread a carrier. The trapped hole's energy is taken from its orbital, as calculated in the same structure without that carrier. Not all of that study's levels are settled.", "At a charge of −2, it has 4 N at 1.97 to 2.10 Å and 6 Li at 2.31 to 2.35 Å, where Al had 4 N at 1.88 to 1.93 Å and 6 Li at 2.48 to 2.52 Å. At a charge of −1, with one unpaired electron and 56% of the atoms' spin on one N, it has 4 N at 1.94 to 2.23 Å and 3 Li at 2.27 to 2.32 Å, where Al had 4 N at 1.88 to 1.93 Å and 1 Li at 2.52 Å. At a charge of 0, with two unpaired electrons and 65% of the atoms' spin on three N, it has 4 N at 1.90 to 2.11 Å, where Al had 4 N at 1.88 to 1.93 Å. At a charge of +3, with one unpaired electron and 83% of the atoms' spin on three N, it has 3 N at 1.84 to 1.96 Å and 1 Li at 2.08 Å, where Al had 4 N at 1.88 to 1.93 Å (of which 1 N is now 2.46 Å away), and lies 0.5 Å off the site, and one N atom has moved 2.1 Å off its site, and two N have formed a bond of 1.25 Å.", "At a charge of +4, HSE06 leaves a force of 1.6 eV/Å, net of any in the perfect cell, on an atom of a localised state that misses being stable by 0.12 eV, so that state might gain up to some tenths of an eV by relaxing. With self-interaction taken out, the study in r²SCAN traps a hole 1.88 eV from the valence-band top, at a charge of −1. Methods can differ by half an eV or more on such a carrier, even on one structure.", "HSE06 often makes so wide a gap too narrow, by a few tenths of an eV or, in the widest, by over 2 eV, so levels may lie further from one edge or both than is given, and one just inside the true gap may be missed."]}, "run_times": {"this_property": ["Our DFT code, r²SCAN single point (48 atoms, 3×3×3 k-mesh): 11 s on 4 vCPUs (Intel Xeon Platinum 8488C).", "Our DFT code, HSE06 single point with band energies (48 atoms, 3×3×3 k-mesh, bands at 2 k-points): 88 s on 16 vCPUs (Intel Xeon).", "Our DFT code, r²SCAN single point with band energies (48 atoms, 4×4×4 k-mesh, bands at 4 k-points): 7 s on 16 vCPUs (Intel Xeon).", "Our DFT code, r²SCAN DFPT Γ-point phonons, permittivity and Born charges with their ground state (48 atoms, 3×3×3 k-mesh, further k-points of its own for the field's response): 2.5 min on 4 vCPUs (Intel Xeon 6975P-C).", "pydefect, finite-size charge corrections, 39 runs: 1 to 6 s each on 4 vCPUs, summing to 86 s.", "Its runs, timed or not, include those on the perfect crystal, and the semilocal search for the defect's structures."]}}